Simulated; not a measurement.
{"formula": "LiEuAsS3", "space_group": "P2_1/c", "property": "orbital make-up of the electronic states", "method": {"name": "r²SCAN, with Löwdin's projections of the states", "program": "our DFT code", "known_error": "In our tests on 61 crystals, our DFT code and VASP agreed within 0.05 eV on a centre and 1 point on a share nine times in ten, but another choice of orbitals often changes a share by 10 to 60% of itself, and typically moves a centre by 0.1 eV, or by 0.3 for an early metal's d and 0.7 for a metal's p."}, "notes": ["Our DFT code projects the states on free atoms' orbitals, made orthogonal by Löwdin's method, and our own script averages over energy, so counts and shares are approximate.", "A shell's centre is the mean energy of the middle 80% of its filled states, over all its element's atoms, and its marks are the means around their 10% and 90% points. Its count includes its share of the bonds, so a formally empty shell has one too.", "Energies are from the Fermi level, and states are counted down to −12 eV, or −17 for Eu 5d, As 4s, As 4p and S 3p. A shell may have gaps between its marks, so its centre is a mean and needn't be a level. Weight in a distant band can pull a mark far out, and the centre too.", "Densities of states are of both spins, and are converged to about 5%, except beside narrow peaks and in dips. Those at the Fermi level are averaged over about 0.1 eV, so beside a steep edge they take in its tail.", "Most metals' empty p shells aren't projected on, so their neighbours' counts and shares take in part of that weight.", "The d shell of Eu is wide enough to take in part of the neighbours' states, so its weight in the filled states and at the Fermi level can be too high.", "These states are calculated without spin–orbit coupling, which would split Eu 4f.", "The remaining notes are on the crystal's structure and ground state.", "r²SCAN can make the volume of a compound of divalent Eu 5% too small.", "r²SCAN can choose the wrong magnetic order in a metal."], "caution": "Some of these results are doubtful; see the notes after them.", "structure": {"cell": {"a": 5.705, "b": 13.14, "c": 7.166, "beta": 104.78}, "sites": [["Li", "4e", 0.2113, 0.2069, 0.4304], ["Eu", "4e", 0.1718, 0.5803, 0.7657], ["As", "4e", 0.3766, 0.5966, 0.3346], ["S", "4e", 0.2149, 0.1275, 0.116], ["S", "4e", 0.2428, 0.7148, 0.106], ["S", "4e", 0.3019, 0.045, 0.6433]], "relaxed_in": "r²SCAN", "starting_structure": "a measured one from the Crystallography Open Database"}, "values": {"filled_shells": {"Eu 5d": {"electrons_per_atom": 1.4, "centre_eV": null, "lower_mark_eV": null, "upper_mark_eV": -2.7}, "Eu 4f": {"electrons_per_atom": 6.9, "centre_eV": -0.13, "lower_mark_eV": -0.2, "upper_mark_eV": -0.1}, "As 4s": {"electrons_per_atom": 1.7, "centre_eV": -12.2, "lower_mark_eV": -16.1, "upper_mark_eV": -4.7}, "As 4p": {"electrons_per_atom": 2.8, "centre_eV": null, "lower_mark_eV": null, "upper_mark_eV": -3.0}, "S 3p": {"electrons_per_atom": 4.7, "centre_eV": -4.03, "lower_mark_eV": -6.6, "upper_mark_eV": -2.6}}, "states_at_the_fermi_level_per_eV_per_atom": 0.18, "mean_states_per_eV_per_atom_in_ranges_from_the_fermi_level": {"−1.5 to 0 eV": 0.78, "−0.3 to 0 eV": 3.88, "0 to 0.3 eV": 0.056, "0 to 1.5 eV": 0.3}, "shares_at_the_fermi_level_percent": {"Eu 4f": 97, "S 3p": 2, "Eu 5d": 1}, "states_at_the_fermi_level_per_eV_per_atom_of_its_element": {"Eu 5d": 0.007, "Eu 4f": 1.02, "As 4s": 0.001, "As 4p": 0.005, "S 3p": 0.006}}, "ground_state": {"method": "r²SCAN", "program": "our DFT code", "energy_above_hull_meV_per_atom": 25, "magnetic_order": "ferromagnetic", "kind_of_order_is_decided_in_this_method": false}, "notes_on_the_results": {"notes": ["Part of Eu 5d lies far down, among the s bands, which pull its lower mark down to −14.6 eV, and can pull its centre too, which comes out at −6.06 eV, so neither is given as a value.", "Part of As 4p lies far down, among the s bands, which pull its lower mark down to −13.7 eV, and can pull its centre too, which comes out at −6.28 eV, so neither is given as a value.", "Averaged over about 0.1 eV, the curve that gives the ranges' means has 1.796 at its own Fermi level, so the figures at the Fermi level depend much on how the states are smeared and sampled.", "Within 1.5 eV of the Fermi level the density of states, per eV and atom and averaged over about 0.1 eV, is highest (5.06) at −0.15 eV. It stays above half of that from −0.23 to −0.03 eV. Unaveraged, it is under 0.002, as in a gap or a very light band, from about −1.97 to −0.37 eV.", "The remaining notes are on the crystal's structure and ground state.", "The magnetic order is undecided, since the lowest states are too close to rank with confidence.", "r²SCAN puts europium's filled 4f states too high, which often closes a gap, and then makes its magnetic order unreliable. In that functional the crystal's electrons nearly fill whole bands, so the real one may well be a semiconductor."]}, "run_times": {"this_property": ["Our DFT code, r²SCAN single point with density of states (24 atoms, 105 k-points, 600-point k-mesh for the density of states, spin-polarised): 3.4 min on 16 vCPUs (AMD EPYC)."]}}